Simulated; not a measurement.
{"material": "amorphous SiO₂/largely crystalline HfO₂ with an oxide layer of 75% Lu and 25% Be", "family": "dipole layers between amorphous silica and largely crystalline hafnia", "design": {"dopant": "Lu", "codopant": "Be", "share": 25}, "added_cations_1e14_per_cm2": {"Be": 1.81, "Lu": 5.44}, "method": "Learned potentials made this structure. NEP89 quenched the two films, and PET-MAD relaxed them, and then, with every mass set to 25 u, melted the middle of the stack at 5000 K, held it at 3200 K for 4.5 ps, cooled it to 1400 K in 9 ps and then to 100 K, and relaxed it. r²SCAN at 500 eV (PAW, Γ point, dipole correction) then relaxed it for up to 12 steps, towards 0.12 eV/Å. Atoms tagged 0 stayed where the potentials put them, and those tagged 2 moved as one body. The undoped stacks' and crystalline oxides' values were calculated beforehand in the DFT code, with the same PAW files. A threshold shift is the vacuum step of a blank, which is the same stack with a layer of HfO₂, less this stack's.", "check_against_measurements": "This method missed its check: for six elements, differences between mean shifts were 0.32 V off, where 0.25 was allowed and predicting no change gives 0.44. That supports a large change's direction, and not its size. The other quantities are unchecked. No measured shift was compared for Be. No measured shift was compared for Lu.", "limits": "There is no silicon channel, gate metal or fixed charge, and the layer was put at the interface by hand. The potentials have no explicit long-range electrostatics. PET-MAD's energies favour large dipoles more than r²SCAN's do, so it probably exaggerates differences between layers. The slab's free faces can set its gap. The melt's height is fixed by an assumed volume for each oxide, which the added thickness mostly repeats.", "note": "This is one small glass. Its step scatters from glass to glass by 0.6 to 1.2 V, depending on the layer, so only the mean of many is a prediction. A state's shares are as the DFT code divides it among the atoms, and another division would give other shares.", "zero_of_the_shifts": "The blank only adds HfO₂ to HfO₂, which should shift nothing, yet its vacuum step lies 0.26 ± 0.05 V from that of the stack with no layer, for an unknown cause. So the zero of these shifts is unsure by about that much, and those from the blank were mostly more negative than the measured ones. This layer's mean shift is negative from the blank and positive from the stack with no layer, so the calculation doesn't show which way it moves a threshold.", "threshold_shift_of_all_cells_V": {"mean": -0.246, "standard_error": 0.077, "cells": 128, "mean_from_the_stack_with_no_layer": 0.019}, "r2SCAN": {"vacuum_step_hafnia_less_silica_eV": 0.069, "slab_gap_eV": 3.812, "highest_filled_state_shares": {"O": 0.95, "Si": 0.0, "Hf": 0.05, "Be": 0.0, "Lu": 0.0}, "lowest_empty_state_shares": {"O": 0.62, "Si": 0.32, "Hf": 0.01, "Be": 0.0, "Lu": 0.05}, "threshold_shift_V": -1.709, "largest_force_left_eV_per_angstrom": 0.32, "dopants": {"Be": {"effective_coordination_number": 3.82, "oxygen_bond_angstrom": 1.653, "share_of_its_oxygens_on_Si": 0.25, "share_of_its_oxygens_on_Hf": 0.75}, "Lu": {"effective_coordination_number": 4.87, "oxygen_bond_angstrom": 2.181, "share_of_its_oxygens_on_Si": 0.39, "share_of_its_oxygens_on_Hf": 0.75}}, "Si_O_Si_bridges": 41, "oxygens_on_one_Si": 14, "O_O_bonds": 0}, "HSE06_on_that_structure": {"vacuum_step_hafnia_less_silica_eV": 0.021, "slab_gap_eV": 4.845}, "structure_from_the_learned_potentials": {"cell_angstrom": [10.5, 10.5, 29.0], "elements": "O O Si O Si O Si O O O O Si O Si O O Si O O O O O O Si O O O O Si O O O Si Si Si O O Si O O Si O Si O O Si Si O O Si O Si Si O Si Si O O O O O O O O O O O Si O O Si Si O O Hf Hf O O O Hf Hf O O O O Hf Hf O Hf O Hf Hf O O O O O O O Hf Hf O O O O O O O O O Hf Hf O O O Hf Hf O O Hf O Hf O O O O Hf O Hf Hf O Hf Hf O O O O O Hf O Hf O O O O Be O O O O O Lu Be Lu O O Lu O Lu Lu Lu O O", "tags": "0000110011101101010100000011000010000101101100111010111101000110010010101112212211121221222121112122111121111221121212222122211122211222121212211111111111111111111", "positions_angstrom": [[2.664, 7.051, 7.62], [5.564, 3.476, 8.092], [6.219, 0.589, 7.122], [2.446, 10.055, 9.032], [4.585, 4.311, 11.982], [6.166, 0.339, 10.435], [6.163, 3.412, 6.591], [1.375, 8.033, 5.588], [3.753, 6.652, 17.889], [6.708, 6.566, 10.146], [10.068, 7.462, 15.007], [8.824, 4.387, 7.409], [2.481, 6.113, 15.483], [10.273, 1.003, 13.694], [7.292, 1.156, 8.234], [10.445, 5.415, 11.432], [5.41, 6.345, 6.098], [4.128, 7.124, 9.966], [6.736, 7.254, 5.788], [0.539, 10.182, 10.51], [0.376, 8.959, 7.839], [8.032, 5.595, 8.089], [9.531, 3.603, 8.65], [0.558, 3.048, 8.672], [3.46, 4.846, 8.67], [6.916, 9.828, 6.387], [1.946, 2.88, 15.909], [7.424, 2.774, 10.471], [0.179, 8.973, 6.241], [4.008, 6.889, 5.404], [3.392, 2.081, 8.692], [5.607, 4.732, 5.774], [5.432, 1.928, 13.677], [7.649, 8.38, 6.579], [3.836, 6.4, 8.547], [9.908, 4.815, 6.269], [5.872, 1.86, 6.125], [10.23, 1.032, 10.73], [5.21, 6.528, 7.696], [1.164, 7.746, 10.079], [4.106, 9.151, 16.546], [7.77, 8.082, 8.19], [5.422, 7.082, 10.976], [9.199, 7.118, 10.044], [9.162, 8.438, 5.942], [3.307, 0.58, 8.07], [7.921, 6.828, 9.138], [2.672, 10.207, 19.609], [5.658, 3.395, 12.887], [0.934, 4.253, 6.163], [5.736, 8.52, 11.658], [4.21, 3.451, 8.956], [7.355, 1.296, 9.847], [5.173, 5.841, 12.009], [1.108, 9.194, 9.306], [5.367, 10.147, 11.674], [0.987, 2.714, 5.542], [4.534, 3.564, 10.549], [1.383, 4.032, 7.693], [1.86, 5.415, 5.53], [4.829, 0.07, 7.818], [0.507, 2.493, 10.236], [8.84, 0.664, 10.049], [2.594, 0.757, 6.614], [7.766, 3.491, 6.61], [9.698, 1.956, 14.851], [0.278, 0.039, 5.734], [2.464, 6.873, 6.0], [6.578, 5.784, 15.679], [0.528, 1.597, 7.923], [0.006, 7.011, 10.989], [1.073, 1.298, 6.393], [6.245, 2.259, 15.039], [3.159, 4.378, 12.71], [1.246, 7.716, 16.028], [2.54, 8.692, 23.176], [1.07, 8.695, 21.782], [4.945, 9.102, 17.919], [9.04, 8.703, 21.575], [2.542, 1.69, 23.175], [7.056, 4.117, 14.741], [8.057, 10.324, 19.105], [4.26, 4.142, 15.614], [1.394, 10.443, 23.596], [9.772, 10.002, 13.688], [2.541, 5.188, 23.173], [10.458, 3.441, 22.06], [10.414, 10.471, 19.88], [7.795, 5.193, 23.16], [3.839, 6.941, 23.545], [5.204, 6.942, 22.07], [9.488, 8.595, 19.245], [3.838, 10.441, 23.55], [3.869, 1.914, 14.092], [2.576, 8.95, 17.186], [1.353, 1.173, 13.519], [9.041, 1.692, 21.578], [5.928, 0.563, 12.964], [1.073, 5.191, 21.777], [5.202, 10.442, 22.072], [4.056, 5.281, 19.432], [0.441, 4.495, 14.56], [5.251, 0.05, 20.02], [10.289, 4.947, 17.649], [3.787, 8.696, 21.59], [10.303, 6.897, 19.938], [10.165, 1.79, 17.743], [4.97, 3.372, 19.965], [2.492, 4.198, 18.935], [6.316, 8.693, 21.776], [5.205, 3.441, 22.069], [4.629, 6.052, 16.275], [10.343, 3.391, 19.983], [6.318, 1.69, 21.783], [8.213, 4.564, 13.155], [10.46, 6.942, 22.058], [0.778, 5.1, 19.384], [9.091, 6.945, 23.528], [6.648, 10.44, 23.594], [7.793, 8.694, 23.161], [9.044, 5.194, 21.575], [10.372, 3.21, 16.26], [1.394, 3.442, 23.596], [9.09, 10.445, 23.538], [3.79, 1.689, 21.589], [2.33, 6.695, 19.846], [3.366, 8.303, 19.403], [7.926, 7.449, 18.595], [7.796, 1.691, 23.165], [10.456, 10.445, 22.062], [3.838, 3.438, 23.545], [3.99, 1.458, 19.459], [8.955, 1.743, 19.383], [6.318, 5.193, 21.775], [6.649, 3.446, 23.591], [1.397, 6.94, 23.591], [5.07, 7.178, 19.991], [9.089, 3.444, 23.531], [2.429, 4.304, 14.559], [3.79, 5.188, 21.589], [3.934, 2.109, 16.299], [1.072, 1.693, 21.78], [6.65, 6.944, 23.589], [5.213, 2.146, 17.849], [4.516, 7.964, 15.547], [6.014, 3.322, 18.638], [7.627, 3.194, 18.834], [8.449, 4.016, 16.091], [2.79, 1.494, 17.828], [9.763, 1.692, 12.183], [10.417, 7.689, 12.454], [9.038, 3.679, 11.378], [0.013, 8.676, 13.802], [1.182, 0.135, 18.141], [1.6, 8.863, 14.492], [3.788, 10.229, 11.816], [2.911, 10.419, 13.707], [4.042, 0.063, 15.741], [7.904, 5.288, 17.831], [9.811, 5.932, 13.617], [6.481, 8.912, 19.321], [0.14, 8.691, 17.624], [5.693, 4.914, 18.06]]}, "structure_after_r2SCAN": {"cell_angstrom": [10.5, 10.5, 29.0], "elements": "O O Si O Si O Si O O O O Si O Si O O Si O O O O O O Si O O O O Si O O O Si Si Si O O Si O O Si O Si O O Si Si O O Si O Si Si O Si Si O O O O O O O O O O O Si O O Si Si O O Hf Hf O O O Hf Hf O O O O Hf Hf O Hf O Hf Hf O O O O O O O Hf Hf O O O O O O O O O Hf Hf O O O Hf Hf O O Hf O Hf O O O O Hf O Hf Hf O Hf Hf O O O O O Hf O Hf O O O O Be O O O O O Lu Be Lu O O Lu O Lu Lu Lu O O", "tags": "0000110011101101010100000011000010000101101100111010111101000110010010101112212211121221222121112122111121111221121212222122211122211222121212211111111111111111111", "positions_angstrom": [[2.664, 7.051, 7.62], [5.564, 3.476, 8.092], [6.219, 0.589, 7.122], [2.446, 10.055, 9.032], [4.725, 4.203, 11.973], [6.248, 0.232, 10.404], [6.163, 3.412, 6.591], [1.375, 8.033, 5.588], [4.919, 6.18, 17.71], [6.722, 6.561, 10.124], [10.519, 7.19, 14.934], [8.824, 4.387, 7.409], [2.943, 5.844, 15.318], [10.376, 0.9, 13.719], [7.292, 1.156, 8.234], [10.632, 5.308, 11.274], [5.41, 6.345, 6.098], [4.139, 7.105, 9.968], [6.736, 7.254, 5.788], [0.566, 10.075, 10.522], [0.376, 8.959, 7.839], [8.032, 5.595, 8.089], [9.531, 3.603, 8.65], [0.558, 3.048, 8.672], [3.46, 4.846, 8.67], [6.916, 9.828, 6.387], [2.36, 2.362, 16.005], [7.5, 2.684, 10.492], [0.179, 8.973, 6.241], [4.008, 6.889, 5.404], [3.392, 2.081, 8.692], [5.607, 4.732, 5.774], [5.666, 1.89, 13.612], [7.649, 8.38, 6.579], [3.836, 6.4, 8.547], [9.908, 4.815, 6.269], [5.872, 1.86, 6.125], [10.277, 0.938, 10.712], [5.21, 6.528, 7.696], [1.22, 7.667, 9.978], [4.722, 8.883, 16.32], [7.77, 8.082, 8.19], [5.435, 7.029, 10.982], [9.237, 7.065, 10.062], [9.162, 8.438, 5.942], [3.307, 0.58, 8.07], [7.948, 6.828, 9.148], [3.55, 9.594, 19.518], [5.844, 3.266, 12.742], [0.934, 4.253, 6.163], [5.743, 8.457, 11.675], [4.21, 3.451, 8.956], [7.408, 1.226, 9.843], [5.221, 5.763, 11.977], [1.141, 9.144, 9.289], [5.442, 10.088, 11.664], [0.987, 2.714, 5.542], [4.582, 3.523, 10.515], [1.383, 4.032, 7.693], [1.86, 5.415, 5.53], [4.829, 0.07, 7.818], [0.526, 2.437, 10.223], [8.904, 0.599, 9.99], [2.594, 0.757, 6.614], [7.766, 3.491, 6.61], [9.687, 1.889, 14.826], [0.278, 0.039, 5.734], [2.464, 6.873, 6.0], [6.837, 5.209, 15.206], [0.528, 1.597, 7.923], [0.101, 6.926, 10.937], [1.073, 1.298, 6.393], [6.547, 2.094, 14.956], [3.321, 4.19, 12.741], [1.749, 7.439, 15.878], [3.497, 8.055, 23.098], [2.026, 8.058, 21.705], [5.708, 8.806, 17.599], [9.997, 8.066, 21.498], [3.499, 1.053, 23.098], [7.885, 3.629, 14.957], [8.93, 9.654, 19.059], [4.518, 3.844, 15.822], [2.351, 9.806, 23.519], [10.02, 9.855, 13.763], [3.498, 4.551, 23.096], [11.415, 2.804, 21.983], [11.301, 9.851, 19.839], [8.752, 4.556, 23.082], [4.796, 6.304, 23.468], [6.161, 6.305, 21.992], [10.344, 7.966, 19.292], [4.795, 9.804, 23.473], [4.119, 1.886, 14.132], [3.265, 8.478, 17.008], [1.457, 1.177, 13.607], [9.998, 1.055, 21.5], [6.063, 0.469, 12.933], [2.03, 4.554, 21.7], [6.159, 9.805, 21.995], [5.136, 4.726, 19.279], [0.878, 4.136, 14.715], [6.135, -0.655, 19.928], [11.184, 4.325, 17.721], [4.743, 8.059, 21.512], [11.23, 6.231, 19.849], [10.87, 1.146, 17.64], [5.837, 2.711, 19.932], [3.549, 3.731, 18.672], [7.273, 8.056, 21.699], [6.162, 2.804, 21.992], [5.064, 5.844, 15.836], [11.365, 2.778, 19.913], [7.275, 1.053, 21.706], [8.787, 4.275, 13.267], [11.416, 6.305, 21.981], [1.848, 4.48, 19.333], [10.048, 6.308, 23.45], [7.605, 9.803, 23.517], [8.75, 8.056, 23.084], [10.001, 4.557, 21.497], [10.892, 2.768, 16.367], [2.351, 2.805, 23.519], [10.046, 9.808, 23.461], [4.747, 1.052, 21.512], [3.306, 6.127, 19.687], [4.303, 7.743, 19.348], [8.792, 6.827, 18.699], [8.753, 1.054, 23.088], [11.413, 9.808, 21.985], [4.795, 2.801, 23.468], [4.901, 0.821, 19.407], [9.828, 0.999, 19.378], [7.275, 4.556, 21.698], [7.606, 2.809, 23.513], [2.354, 6.302, 23.514], [6.031, 6.632, 19.887], [10.046, 2.807, 23.454], [2.84, 3.81, 14.639], [4.747, 4.551, 21.512], [4.503, 1.852, 16.422], [2.029, 1.056, 21.703], [7.607, 6.307, 23.512], [6.002, 1.618, 17.772], [5.057, 7.78, 15.203], [6.919, 2.685, 18.665], [8.479, 2.403, 19.028], [9.033, 3.818, 16.51], [3.51, 1.091, 17.969], [9.849, 1.535, 12.184], [10.644, 7.551, 12.419], [9.165, 3.585, 11.325], [0.292, 8.508, 13.817], [2.016, -0.409, 18.093], [1.906, 8.765, 14.436], [3.867, 10.265, 11.798], [3.083, 10.428, 13.741], [4.468, -0.145, 15.64], [8.971, 4.613, 18.547], [10.424, 5.616, 13.575], [7.29, 8.343, 18.935], [0.849, 8.188, 17.577], [6.86, 4.258, 18.291]]}, "run_times": ["melt and quench of 2 cells with the learned potential PET-MAD, 64 runs (163 atoms): 2,660 to 5,688 s each on 4 vCPUs (AMD EPYC, Intel Xeon).", "r²SCAN relaxation, 128 runs (163 atoms): 134 to 571 s each on 16 vCPUs (AMD EPYC, Intel Xeon).", "HSE06 single point, 4 runs (163 atoms): 427 to 854 s each on 16 vCPUs (AMD EPYC, Intel Xeon)."]}